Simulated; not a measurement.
{"formula": "C4H10Cl2N2NiO2", "space_group": "P2_1/c", "property": "orbital make-up of the electronic states", "method": {"name": "r²SCAN+rVV10, with Löwdin's projections of the states", "program": "our DFT code", "known_error": "In our tests on 61 crystals, our DFT code and VASP agreed within 0.05 eV on a centre and 1 point on a share nine times in ten, but another choice of orbitals often changes a share by 10 to 60% of itself, and typically moves a centre by 0.1 eV, or by 0.3 for an early metal's d and 0.7 for a metal's p."}, "notes": ["Our DFT code projects the states on free atoms' orbitals, made orthogonal by Löwdin's method, and our own script averages over energy, so counts and shares are approximate.", "A shell's centre is the mean energy of the middle 80% of its filled states, over all its element's atoms, and its marks are the means around their 10% and 90% points. Its count includes its share of the bonds, so a formally empty shell has one too.", "What a shell has below the lowest energy that is counted, as in the 2s bands of N, O and F, is left out, so its count can be short.", "Energies are from the valence-band top, and states are counted down to −12 eV. A shell may have gaps between its marks, so its centre is a mean and needn't be a level. Weight in a distant band can pull a mark far out, and the centre too.", "The shares of the highest filled and the lowest empty state are means over any states that are degenerate with them. Those within 0.3 eV can differ, since a flatter band nearby can outweigh that state.", "The rest of the states lies in shells that aren't named, such as most elements' outer s, or in no orbital, as between the atoms. Most metals' empty p shells aren't projected on, so their neighbours' counts and shares take in part of that weight.", "The remaining notes are on the crystal's structure and ground state.", "Without a U, the gap in r²SCAN+rVV10 of a compound with moments on an open d shell can be several times too narrow.", "r²SCAN+rVV10 can choose the wrong magnetic order, or give one to a crystal that really has none."], "caution": "The crystal's structure or ground state is in some doubt; see the notes after the results.", "structure": {"cell": {"a": 7.498, "b": 7.75, "c": 8.033, "beta": 97.12}, "sites": [["N", "4e", 0.2172, 0.1506, 0.0754], ["H", "4e", 0.0401, 0.5953, 0.8214], ["H", "4e", 0.0755, 0.574, 0.194], ["H", "4e", 0.4089, -0.0058, 0.6354], ["H", "4e", 0.4224, 0.6548, 0.8055], ["H", "4e", 0.4209, 0.0947, 0.8344], ["Ni", "2a", 0, 0, 0], ["C", "4e", 0.316, 0.2455, 0.6328], ["C", "4e", 0.4394, 0.115, 0.7033], ["O", "4e", 0.045, 0.0285, 0.7557], ["Cl", "4e", 0.1863, 0.7465, 0.0158]], "relaxed_in": "r²SCAN+rVV10", "starting_structure": "a measured one from the Crystallography Open Database"}, "values": {"filled_shells": {"N 2p": {"electrons_per_atom": 3.6, "centre_eV": -4.14, "lower_mark_eV": -6.6, "upper_mark_eV": -2.4}, "H 1s": {"electrons_per_atom": 0.5, "centre_eV": -5.97, "lower_mark_eV": -7.9, "upper_mark_eV": -2.9}, "Ni 3d": {"electrons_per_atom": 8.3, "centre_eV": -1.31, "lower_mark_eV": -4.3, "upper_mark_eV": -0.2}, "C 2p": {"electrons_per_atom": 2.7, "centre_eV": -5.28, "lower_mark_eV": -7.2, "upper_mark_eV": -2.7}, "O 2p": {"electrons_per_atom": 5.0, "centre_eV": -4.71, "lower_mark_eV": -7.9, "upper_mark_eV": -1.6}, "Cl 3p": {"electrons_per_atom": 5.6, "centre_eV": -1.47, "lower_mark_eV": -2.9, "upper_mark_eV": -0.5}}, "shares_within_0.3_eV_of_the_valence_band_top_percent": {"Ni 3d": 62, "Cl 3p": 28, "O 2p": 6, "C 2p": 2, "N 2p": 1, "the rest": 2}, "shares_within_0.3_eV_of_the_conduction_band_bottom_percent": {"Ni 3d": 77, "Cl 3p": 14, "O 2p": 1, "N 2p": 1, "H 1s": 1, "C 2p": 1, "the rest": 5}, "shares_of_the_highest_filled_state_percent": {"Cl 3p": 53, "Ni 3d": 32, "O 2p": 10, "N 2p": 2, "C 2p": 1, "the rest": 3}, "shares_of_the_lowest_empty_state_percent": {"Ni 3d": 78, "Cl 3p": 13, "O 2p": 2, "H 1s": 1, "C 2p": 1, "N 2p": 1, "the rest": 4}, "other_spins_edge_below_the_valence_band_top_eV": 0.05, "other_spins_edge_above_the_conduction_band_bottom_eV": 1.81, "top_and_bottom_have_opposite_spins": true}, "ground_state": {"method": "r²SCAN+rVV10", "program": "our DFT code", "energy_above_hull_meV_per_atom": 186, "magnetic_order": "ferromagnetic", "kind_of_order_is_decided_in_this_method": false}, "notes_on_the_results": {"notes": ["The remaining notes are on the crystal's structure and ground state.", "The magnetic order is undecided, since the lowest states are too close to rank with confidence.", "The gap depends on the order: in r²SCAN+rVV10 and on the same k-points, another state, with opposed spins and no net moment, has a gap that is 0.05 eV wider."]}, "run_times": {"this_property": ["Our DFT code, r²SCAN+rVV10 single point with density of states (42 atoms, 4×4×4 k-mesh, 392-point k-mesh for the density of states, spin-polarised): 4.0 min on 16 vCPUs (Intel Xeon)."]}}